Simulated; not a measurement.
{"formula": "MgPd8Pt2", "space_group": "C2/m", "property": "orbital make-up of the electronic states", "method": {"name": "r²SCAN, with Löwdin's projections of the states", "program": "our DFT code", "known_error": "In our tests on 61 crystals, our DFT code and VASP agreed within 0.05 eV on a centre and 1 point on a share nine times in ten, but another choice of orbitals often changes a share by 10 to 60% of itself, and typically moves a centre by 0.1 eV, or by 0.3 for an early metal's d and 0.7 for a metal's p."}, "notes": ["Our DFT code projects the states on free atoms' orbitals, made orthogonal by Löwdin's method, and our own script averages over energy, so counts and shares are approximate.", "A shell's centre is the mean energy of the middle 80% of its filled states, over all its element's atoms, and its marks are the means around their 10% and 90% points. Its count includes its share of the bonds, so a formally empty shell has one too.", "Energies are from the Fermi level, and states are counted down to −12 eV. A shell may have gaps between its marks, so its centre is a mean and needn't be a level. Weight in a distant band can pull a mark far out, and the centre too.", "Densities of states are of both spins, and are converged to about 5%, except beside narrow peaks and in dips. Those at the Fermi level are averaged over about 0.1 eV, so beside a steep edge they take in its tail.", "The rest of the states lies in shells that aren't named, such as most elements' outer s, or in no orbital, as between the atoms. Most metals' empty p shells aren't projected on, so their neighbours' counts and shares take in part of that weight.", "These states are calculated without spin–orbit coupling, which would split Pt 5d."], "caution": "The crystal's structure or ground state is in some doubt; see the notes after the results.", "values": {"filled_shells": {"Pd 4d": {"electrons_per_atom": 9.3, "centre_eV": -2.59, "lower_mark_eV": -4.7, "upper_mark_eV": -0.6}, "Pt 5d": {"electrons_per_atom": 9.0, "centre_eV": -2.99, "lower_mark_eV": -5.2, "upper_mark_eV": -0.5}}, "states_at_the_fermi_level_per_eV_per_atom": 1.32, "mean_states_per_eV_per_atom_in_ranges_from_the_fermi_level": {"−1.5 to 0 eV": 1.6, "−0.3 to 0 eV": 1.62, "0 to 0.3 eV": 0.93, "0 to 1.5 eV": 0.42}, "shares_at_the_fermi_level_percent": {"Pd 4d": 71, "Pt 5d": 23, "the rest": 6}, "states_at_the_fermi_level_per_eV_per_atom_of_its_element": {"Pd 4d": 1.29, "Pt 5d": 1.64}}, "structure": {"cell": {"a": 14.131, "b": 3.926, "c": 6.167, "beta": 105}, "sites": [["Mg", "2a", 0, 0, 0], ["Pd", "4i", 0.0904, 0, 0.4507], ["Pd", "4i", 0.1819, 0, 0.9093], ["Pd", "4i", 0.3646, 0, 0.8205], ["Pd", "4i", 0.455, 0, 0.2718], ["Pt", "4i", 0.2746, 0, 0.3671]], "relaxed_in": "r²SCAN", "starting_structure": "a calculated one from the Alexandria database"}, "ground_state": {"method": "r²SCAN", "program": "our DFT code", "energy_above_hull_meV_per_atom": 25, "magnetic_order": "ferromagnetic", "kind_of_order_is_decided_in_this_method": false}, "notes_on_the_results": {"notes": ["Within 1.5 eV of the Fermi level the density of states, per eV and atom and averaged over about 0.1 eV, is highest (1.77) at −1.35 eV. Within 1.5 eV of the Fermi level it is lowest (0.24) at +1.20 eV.", "The remaining notes are on the crystal's structure and ground state.", "The magnetic order is undecided, since the lowest states are too close to rank with confidence. DFT often gives a metal weak moments that the real one lacks, so this one's may not be real.", "The moments vanish in a run with spin–orbit coupling, so the magnetic order that is given may exist only without it."]}, "run_times": {"this_property": ["Our DFT code, r²SCAN single point with density of states (11 atoms, 600 k-points, 3,179-point k-mesh for the density of states, spin-polarised): 3.5 min on 16 vCPUs (AMD EPYC)."]}}